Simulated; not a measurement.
{"fragment": "Mo(OH)", "formula": "MoHO", "face": "β-Mo₂N(001)", "about": "Part of a network of reactions for the thermal atomic layer deposition of Mo2N on itself. The slab was cut from the crystal at rev-vdW-DF2's lattice (a = 4.244, c = 7.987 Å), and is 10.3 Å thick, with its lowest 67% of atoms held and Mo and N outermost. In rev-vdW-DF2 it had the lowest surface energy of 12 endings with the film's own formula, of 8 low-index faces that aren't polar, each in its smallest cell. In rev-vdW-DF2's tests of this slab with Cl, CO and an adatom, a finer k-mesh than the energies' moved an energy of adsorption by up to 0.03 eV (1.3%), a wider cell (where the site was the same) by 0.01 eV (0.4%), and more held layers by 0.01 eV (0.6%), where the percentages are of those energies' mean size. In rev-vdW-DF2 3.5% of the bulk crystal's phonon modes are imaginary, down to 125i cm⁻¹, so it may distort, though this slab didn't. By that functional's static energies this ending would take up more N wherever the film is stable, so a lone fragment here binds to a face that would probably be partly covered. Vibrations are taken on a rigid slab, so by the reduced mass the stretch of a bond to one of its N, other than H's, can be a quarter or more too low. The film is taken to be this form of the crystal, though it may grow in another, or be amorphous.", "method": "Plane-wave PAW DFT. rev-vdW-DF2 made the structures and vibrations, from starts that learned potentials proposed, and r²SCAN+rVV10, optB88-vdW and RPBE are single points on those structures. optB88-vdW is close kin to rev-vdW-DF2, so their agreement shows little, and RPBE has no dispersion, so it binds large fragments too weakly. A star marks what is adsorbed. Each fragment is alone in its cell on a clean face, where a film that grows is crowded and rough. Energies are electronic, with no zero-point energy unless they say so. The slab is Mo72N36, with its lowest 72 atoms held, in a cell of 1.08 nm² by 27.5 Å, with a dipole correction. Its k-mesh is 2×2 shifted for structures and 3×3 shifted for energies, which are extrapolated from a Gaussian smearing of 0.2 eV. Each energy had a search for lower electronic states. rev-vdW-DF2's also tested for a magnet, and the other methods have spin only where it found one. Free molecules and solids were relaxed in rev-vdW-DF2 too, in cells and meshes of their own, and each method has one cutoff for them and the slab. Atoms count as bonded within 1.22 times the sum of their covalent radii plus 0.1 Å, and hollows of different stacking aren't told apart. Wavenumbers are with the slab held still, so by the reduced mass the stretch of a bond to one of its atoms is too low, by up to about half where that atom is much the lighter.", "search": "The learned potential PET-MAD relaxed 40 starts, which were made by docking it at random sites. It then tried 16 changes to the lowest. Another learned potential relaxed 96 more starts. DFT relaxed 4 of the proposed structures.", "known_errors": ["Against 9 binding energies of H, O and small molecules on Ru, Rh and Ir, derived from measurements, the mean absolute error was 0.33 eV (29% of the mean size) in rev-vdW-DF2, 0.49 (43%) in r²SCAN+rVV10, 0.33 (29%) in optB88-vdW and 0.29 (25%) in RPBE. In rev-vdW-DF2, all of them were too strong. RPBE's error is mostly that of NH₃ and two alkanes, which it binds too weakly or not at all. In rev-vdW-DF2, 7 differences between them of over 0.2 eV (0.61 on average) were 25% off, and 100% had the right sign. So rev-vdW-DF2 missed our pass mark (0.2 eV and 25%, with differences under 50% off and 85% right in sign). Trends between faces are barely tested. No measured case had a halogen, a precursor or a large ligand, or was on Mo or a compound.", "In all 26 whole reactions that were checked against tabulated enthalpies (of metal halides, carbonyls and RuO₄), all four methods put the way from the gaseous precursor to the film too far uphill, by a mean 1.6 to 1.9 eV a molecule (47% to 57% of the mean size). Their spread doesn't show this error, and how it's shared among the steps is unknown.", "A random 75 early fragments were searched again, about three times as hard and from another seed. In rev-vdW-DF2 that found a state over 0.1 eV lower (3% of a mean formation energy) in 6 of them, by at most 0.8 eV. The larger ones among them had had about 50 to 65 starts on PET-MAD, where later ones have 112."], "formation_energy_eV": {"reaction": "Mo(solid) + H2O(g) → Mo(OH)* + 0.5 H2(g)", "rev-vdW-DF2": 0.32, "r²SCAN+rVV10": 0.34, "optB88-vdW": 0.2, "RPBE": 0.61, "range": "0.41 eV, 112% of their mean size (0.14 eV without RPBE)", "signs": "agree"}, "in_rev-vdW-DF2": {"bonded": "Mo to 5 Mo", "bonds_to_the_slab_Å": {"Mo1–Mo(s)": [2.54, 2.59, 2.61, 2.62, 3.36]}, "own_bonds_Å": {"Mo1–O2": 1.91, "O2–H3": 0.97}, "bader_charge_e": -0.03, "bader_charges_e": {"Mo1": 0.54, "O2": -1.12, "H3": 0.56}, "work_function_eV": {"clean": 4.15, "with_it": 4.3}, "d_band_centre_of_the_bonded_atoms_when_clean_eV": -0.33, "largest_move_of_a_slab_atom_Å": 0.1, "wavenumbers_cm-1": "63 69 132 155 162 167 464 646 3706", "poses_and_their_eV_above_it_on_the_structures_mesh": [["Mo to 5 Mo", 0.0], ["Mo to 4 Mo and 1 N", 0.18], ["Mo to 5 Mo; O to 1 Mo", 0.23]], "structure_Å": "Mo1 0.00 0.00 1.30; O2 0.03 -0.04 3.21; H3 -0.46 0.54 3.82; Mo(s) 0.01 -0.02 -2.06; Mo(s) -1.47 -1.49 -0.26; Mo(s) 1.50 1.46 -0.26; Mo(s) -1.44 1.45 -0.21; Mo(s) 1.47 -1.49 -0.23"}, "run_times": ["a search for a fragment's poses with the learned potential PET-MAD (111 atoms): 211 s on 16 vCPUs (AMD EPYC).", "relaxations with a learned potential, and not DFT (111 atoms): 12 s on one shared H100.", "rev-vdW-DF2 relaxation of a slab, 5 runs (108 to 111 atoms): 56 to 364 s each on 16 vCPUs (AMD EPYC, Intel Xeon).", "rev-vdW-DF2 single point on a slab, with a search for lower electronic states, 3 runs (108 to 111 atoms): 31 to 1,487 s each on 16 vCPUs (AMD EPYC, Intel Xeon).", "r²SCAN+rVV10 single point on a slab, with a search for lower electronic states, 2 runs (108 to 111 atoms): 227 to 430 s each on 16 vCPUs (AMD EPYC, Intel Xeon).", "optB88-vdW single point on a slab, with a search for lower electronic states, 2 runs (108 to 111 atoms): 82 to 95 s each on 16 vCPUs (AMD EPYC, Intel Xeon).", "RPBE single point on a slab, with a search for lower electronic states, 2 runs (108 to 111 atoms): 122 to 125 s each on 16 vCPUs (Intel Xeon).", "rev-vdW-DF2 force constants of an adsorbate by finite differences in the DFT code (111 atoms): 492 s on 16 vCPUs (AMD EPYC)."]}